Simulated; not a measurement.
{"formula": "Ti2Fe2RhPtGa2", "space_group": "P-4m2", "property": "relaxed structure and formation energy", "method": {"name": "r²SCAN", "program": "dft", "known_error": "On magnetic metals in our tests, it missed measured formation enthalpies by 0.08 eV per atom and volumes by 2% on average. Its competing phases and elements may have used any of our builds. Put on one zero, their energies agreed within 0.13 meV per atom in nine of ten, but about one magnetic run in fifty ended in another state."}, "notes": ["A learned potential took the relaxation's first steps, and DFT finished it. No distortion of lower symmetry was looked for, except any that an order of spins or orbitals brings, so the crystal may be unstable against one.", "The values with spin–orbit coupling rest on a further run, with no atom moved and the spins started along c. All the others leave it out.", "The hull is built from a list of measured and predicted phases of these elements, in the same method. Most of those were relaxed by a learned potential and then loosely by DFT, which in a few left the potential's cell as it was.", "In our tests the cohesive energies of 22 transition metals missed by 0.4 eV per atom on average, and a compound carries its elements' errors in proportion.", "The states at the Fermi level are averaged over about 0.1 eV.", "A label such as Fe1 counts that element's sites, in the structure's order.", "Our list of phases has no other structure of this formula, so none was compared.", "r²SCAN puts the magnetic metals Cr, Fe and Co too low in energy beside many of their compounds, so one that has been made can seem unstable, most of all where that element is among its competing phases. In our tests, the formation energies of CoSb, Co₂P, Zr₂Co, HfCo₂, FeGe, FeSi and Cr₃Si lay about 0.1 to 0.2 eV per atom above measured ones, but those of Pt's alloys with Cr or Fe (CrPt₃, FePt, FePt₃ and Fe₃Pt) lay about as far below.", "r²SCAN can give a metal moments that are too large, or that the real one lacks, and can choose the wrong order."], "caution": "Some of these results are doubtful; see the notes after them.", "structure": {"cell": {"a": 4.225, "c": 6.109}, "sites": [["Ti", "2g", 0, 0.5, 0.2451], ["Fe", "1a", 0, 0, 0], ["Fe", "1c", 0.5, 0.5, 0.5], ["Rh", "1b", 0.5, 0.5, 0], ["Pt", "1d", 0, 0, 0.5], ["Ga", "2g", 0, 0.5, 0.7535]], "relaxed_in": "r²SCAN", "before_relaxation": {"source": "a calculated one from the Open Quantum Materials Database", "space_group": "P-4m2", "cell": {"a": 4.255, "c": 6.039}, "sites": [["Ti", "2g", 0, 0.5, 0.2446], ["Fe", "1a", 0, 0, 0], ["Fe", "1c", 0.5, 0.5, 0.5], ["Rh", "1b", 0.5, 0.5, 0], ["Pt", "1d", 0, 0, 0.5], ["Ga", "2g", 0, 0.5, 0.7536]]}}, "values": {"formation_energy_eV_per_atom": -0.603, "energy_above_hull_meV_per_atom": 52, "cohesive_energy_eV_per_atom": 5.04, "band_gap_eV": 0.0, "states_at_fermi_level_per_eV_per_atom": 0.27, "unenhanced_sommerfeld_coefficient_mJ_per_K2_per_mol_of_atoms": 0.64, "density_g_per_cm3": 9.82, "volume_Å3_per_atom": 13.63, "magnetic_order": "antiferromagnetic", "kind_of_order_is_decided_in_this_method": true, "net_moment_μB_per_formula_unit": 0.0, "formation_energy_with_spin_orbit_eV_per_atom": -0.6, "band_gap_with_spin_orbit_eV": 0.0, "states_at_fermi_level_with_spin_orbit_per_eV_per_atom": 0.27, "dimensions_of_bonding": 3, "is_polar": false, "nearest_neighbours_Å": {"Fe–Ga": 2.59, "Ti–Fe": 2.59, "Ti–Rh": 2.59, "Pt–Ga": 2.62}, "neighbours": {"Ti": "4 Fe (2 at 2.59 and 2 at 2.62 Å), 2 Rh at 2.59 Å, 2 Pt at 2.62 Å and 6 Ga (4 at 2.99, 1 at 3.00 and 1 at 3.11 Å)", "Fe1": "4 Ti at 2.59 Å, 4 Ga at 2.59 Å, 4 Rh at 2.99 Å and 2 Pt at 3.05 Å", "Fe2": "4 Ga at 2.62 Å, 4 Ti at 2.62 Å, 4 Pt at 2.99 Å and 2 Rh at 3.05 Å", "Rh": "4 Ti at 2.59 Å, 4 Ga at 2.59 Å and 6 Fe (4 at 2.99 and 2 at 3.05 Å)", "Pt": "4 Ga at 2.62 Å, 4 Ti at 2.62 Å and 6 Fe (4 at 2.99 and 2 at 3.05 Å)", "Ga": "4 Fe (2 at 2.59 and 2 at 2.62 Å), 2 Rh at 2.59 Å, 2 Pt at 2.62 Å and 6 Ti (4 at 2.99, 1 at 3.00 and 1 at 3.11 Å)"}, "lowest_mixture_of_other_formulas": [{"formula": "TiPtGa", "space_group": "P-62c", "share_of_atoms": 0.375, "formation_energy_eV_per_atom": -0.909, "structure_is_by_analogy": true}, {"formula": "Rh2TiGa", "space_group": "I4/mmm", "share_of_atoms": 0.25, "formation_energy_eV_per_atom": -0.951, "structure_is_from": "OQMD"}, {"formula": "Fe5Ga", "space_group": "C2/m", "share_of_atoms": 0.188, "formation_energy_eV_per_atom": -0.09, "structure_is_by_analogy": true}, {"formula": "Ti2Fe3Ga", "space_group": "P6_3/mmc", "share_of_atoms": 0.188, "formation_energy_eV_per_atom": -0.316, "structure_is_by_analogy": true}], "energy_above_that_mixture_meV_per_atom": 52}, "notes_on_the_results": {"notes": ["The formation energy is relative to ω-Ti (lower in r²SCAN than its usual form), ferromagnetic bcc Fe, fcc Rh, fcc Pt and α-Ga.", "In its magnetic order, a distortion shifts atoms by up to 0.01 Å, which is averaged out in the structure that is given.", "It has no gap, as the valence and conduction bands overlap, by at least 0.59 eV.", "With spin–orbit coupling it has no gap, as the valence and conduction bands overlap by at least 0.58 eV. Without it there is none, as they overlap by at least 0.59 eV. The two overlaps come from different k-points, so a change in them needn't all be the coupling's."]}, "run_times": {"relaxation_and_ground_state": ["The learned potential PET-OMat, first guess at the structure, which DFT may not use (8 atoms): 13 s on 4 vCPUs (AMD EPYC).", "r²SCAN single point, 5 runs (8 atoms, spin-polarised): from 42 s (96 k-points) to 78 s (400 k-points, light settings) on 4 vCPUs (AMD EPYC), summing to 5.5 min.", "r²SCAN relaxation, 13 runs (spin-polarised): from 15 s (8 atoms, 384 k-points, 5 steps) to 2.7 min (32 atoms, 216 k-points, 4 steps) on 16 vCPUs (AMD EPYC), summing to 11 min.", "r²SCAN single point, 13 runs (8 atoms): from 13 s (392 k-points, light settings) to 54 s (810 k-points, spin-polarised) on 4 vCPUs (AMD EPYC), summing to 6.4 min.", "r²SCAN single point, 17 runs (spin-polarised): from 15 s (16 atoms, 200 k-points, light settings) to 2.3 min (32 atoms, 216 k-points) on 16 vCPUs (AMD EPYC), summing to 13 min.", "r²SCAN single point with band energies, 3 runs (32 atoms, 216 k-points, spin-polarised): from 2.6 min (bands at 30 k-points) to 4.1 min (bands at 116 k-points) on 16 vCPUs (AMD EPYC), summing to 9.8 min.", "r²SCAN single point with density of states (32 atoms, 54 k-points, 432-point k-mesh for the density of states, spin-polarised): 89 s on 16 vCPUs (AMD EPYC).", "r²SCAN+SOC single point with density of states (32 atoms, 54 k-points, 432-point k-mesh for the density of states): 4.7 min on 16 vCPUs (AMD EPYC).", "r²SCAN+SOC single point with band energies (32 atoms, 54 k-points, bands at 16 k-points): 3.0 min on 16 vCPUs (AMD EPYC).", "Together these used 12 vCPU-hours."]}}